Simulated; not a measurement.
{"molecule": "VMe4", "what": "How tetramethylvanadium ionises, takes up an electron and breaks into ions, in the gas", "formula": "C4H12V", "ligands": {"Me": "methyl"}, "about": "Each species is calculated as one molecule in vacuum, in its lowest form found. Molecules are chosen to fill series, and some have never been made.", "series": ["The ions of MMe4, in the gas", "The ions of VX4, in the gas", "The ions of VMeₙ, in the gas", "Ions by the loss of Me from MMe4, in the gas", "Ions by the loss of X from VX4, in the gas", "Ions by the loss of Me from VMeₙ, in the gas"], "method": {"program": "PySCF 2.15.1, with density fitting. Our own code converges most of its orbitals, by direct minimisation, moves the atoms, and does some of its sums in a faster order.", "structures": "Relaxed in ωB97X-D3(BJ) and def2-TZVP (def2-SVP on C and H past 12 atoms), with core potentials beyond Kr, and with diffuse s and p functions for an anion. Differences of its forces gave the harmonic vibrations. Hirshfeld's charges and spins rest on spherical, spin-restricted Hartree–Fock atoms in their ground configurations, with fractional fillings.", "search": "A neutral's shapes, conformers and spins were searched with the learned potential OrbMol-v2, and then with DFT. Each ion was relaxed in its likely spins, first in def2-SVP, from the neutral's structure, from forms that the potential proposed and, with up to 8 atoms, from stretched and bent ones. It's the lowest form that any start reached, even if its bonds changed. Other isomers weren't searched for, and may lie lower.", "energies": "Differences of single points on those structures, with all electrons and scalar relativity (X2C), in x2c-TZVPPall with diffuse s, p and d functions (on H, x2c-TZVPall with a diffuse s). Each electronic state is the lowest found in ωB97X-D3(BJ), and the other methods start from it. Open shells are unrestricted, and so is a singlet where that was found to lower it. The main method is ωB97M-V, whose VV10 term is added after convergence, and B2GP-PLYP is a double hybrid. Each species has the spin that is lowest in ωB97M-V, unless all three other functionals put another lower. PBE0, and r²SCAN more so, tend to spread a hole or an extra electron too widely, which makes such ions too stable. An anion counts only if it holds its electron, in ωB97M-V and at its own structure, since the energy of one that doesn't depends on the basis.", "CCSD(T)": "On BHandHLYP's determinant of the same state, in x2c-QZVPPall with diffuse s to f functions (on H, x2c-TZVPPall with diffuse s and p). The empty orbitals are cut to the natural ones with fillings over about 10⁻⁴, and MP2 adds the rest. The valence is correlated, with the outer core of groups 1 to 12 and the filled d shell of groups 13 and 14. It isn't extrapolated to a complete basis.", "shared_terms": "Every method's value includes the same spin–orbit shift, from two-component X2C with Boettger's screening, in a split-valence basis, with 30% exact and 70% non-collinear Slater exchange, whose spin part is scaled where a transition metal's spin would otherwise change. In tests that scaling itself lowered a state by up to 0.14 eV (2% of an ionisation energy), and which states had it isn't recorded. The shift can also miss much of a degenerate level's lowering, which matters most in small radicals of heavy metals. Adiabatic values and thresholds are for 0 K, with the same unscaled zero-point energies. Vertical ones have none. An affinity is positive where the anion lies below the neutral.", "neutrals_whose_search_was_refined_in_PBE0-D3(BJ)_in_dft": ["VMe4", "VMe3", "CH3"]}, "checks_against_measurements": ["On 24 measured vertical ionisation energies of transition metals' compounds (d⁰ and d¹⁰ halides and oxides, metallocenes and two carbonyls), ωB97M-V is off by a mean of 0.22 eV (2.3%), which passes the limit of 5% that was set beforehand, as do its trends. It had no case like this one, so this counts as unchecked.", "On 23 measured adiabatic ionisation energies of transition metals' compounds (small oxides, carbonyls, Cp compounds and three monofluorides), ωB97M-V is off by a mean of 0.22 eV (2.9%), which passes the limit of 5% that was set beforehand, as do its trends. It had no case like this one, so this counts as unchecked.", "On 36 measured adiabatic electron affinities of transition metals' compounds (mostly oxides and carbonyls, with only two halides), ωB97M-V is off by a mean of 0.20 eV (9.8%), which passes the limit of 12% that was set beforehand, as do its trends. It had no case like this one, so this counts as unchecked.", "On 14 measured vertical detachment energies (two thirds of them of metal halides' closed-shell anions), ωB97M-V is off by a mean of 0.13 eV (2.7%), but that is too few to judge. It gave no value for 1 more. Its mean signed error is -2.0%, and its largest is 0.22 eV. Its differences between related molecules are 17% off, and 5 of the 5 that are clearly not zero have the right sign. The other methods' mean errors are PBE0-D3(BJ) 11.1% on 14, r²SCAN-D4 15.0% on 14, B2GP-PLYP-D3(BJ) 5.4% on 14, CCSD(T) 1.2% on 14.", "On 16 measured thresholds of dissociative ionisation (of halomethanes, three hydrides and three carbonyls), ωB97M-V is off by a mean of 0.25 eV (2.1%), which passes the limit of 3% that was set beforehand, as do its trends. It had no case like this one, so this counts as unchecked.", "Vertical affinities and the other thresholds have no check of their own."], "check_of_the_search": "120 of these molecules, of up to 25 atoms, were drawn at random and calculated again from other starts, with twice the search. Of 63 main-group ones, 59 kept their ionisation energies and adiabatic affinity within 0.05 eV (about 0.5% of an ionisation energy), and in 1 a value changed by over 0.2 eV or only one search found the ion. Of 57 with a transition metal, 54 kept their ionisation energies and adiabatic affinity within 0.05 eV (about 0.5% of an ionisation energy), and in none a value changed by over 0.2 eV or only one search found the ion.", "check_in_a_second_code": "Psi4 1.11 repeated ωB97M-V's single points for 56 small molecules drawn at random, from its own first guess and with no search for the electronic state. Of 99 adiabatic ionisation energies and affinities, 88 agree within 0.02 eV (about 0.2% of an ionisation energy, or 1% of an affinity), and 9 differ by over 0.1 eV. In 8 of those Psi4's total energies are the higher, as they would be if it stopped in a higher state. The median difference is 0.3 meV. ", "doubts": ["Some of these results are doubtful; see the notes after them."], "ionisation": {"vertical_ionisation_energy": {"eV": {"ωB97M-V": 7.43, "PBE0-D3(BJ)": 7.34, "r²SCAN-D4": 7.03, "B2GP-PLYP-D3(BJ)": 7.0, "CCSD(T)": 7.23}, "agreement": "They agree on its sign, and span 0.43 eV (6% of ωB97M-V's).", "of_which_eV": {"spin–orbit": 0.0}}, "adiabatic_ionisation_energy": {"eV": {"ωB97M-V": 7.19, "PBE0-D3(BJ)": 7.11, "r²SCAN-D4": 6.84, "B2GP-PLYP-D3(BJ)": 6.83, "CCSD(T)": 7.05}, "agreement": "They agree on its sign, and span 0.36 eV (5% of ωB97M-V's).", "of_which_eV": {"zero-point": 0.02, "spin–orbit": 0.0}}, "the_ion's_relaxation_from_the_neutral's_structure_in_ωB97M-V_eV": -0.26, "the_orbital_that_is_emptied_in_ωB97M-V": {"percent_on": {"V 3d": 92, "H 1s": 6}, "rms_radius_Å": 1.1, "without_that_electron_it_is_a": "singlet"}}, "attachment": {"vertical_electron_affinity": {"eV": {"ωB97M-V": 1.2, "PBE0-D3(BJ)": 1.08, "r²SCAN-D4": 0.88, "B2GP-PLYP-D3(BJ)": 0.96, "CCSD(T)": 1.1}, "agreement": "They agree on its sign, and span 0.32 eV (27% of ωB97M-V's).", "of_which_eV": {"spin–orbit": 0.0}}, "adiabatic_electron_affinity": {"eV": {"ωB97M-V": 1.68, "PBE0-D3(BJ)": 1.52, "r²SCAN-D4": 1.3, "B2GP-PLYP-D3(BJ)": 1.43, "CCSD(T)": 1.55}, "agreement": "They agree on its sign, and span 0.38 eV (23% of ωB97M-V's).", "of_which_eV": {"zero-point": 0.07, "spin–orbit": 0.0}}, "anion's_vertical_detachment_energy": {"eV": {"ωB97M-V": 2.03, "PBE0-D3(BJ)": 1.86, "r²SCAN-D4": 1.61, "B2GP-PLYP-D3(BJ)": 1.79, "CCSD(T)": 1.87}, "agreement": "They agree on its sign, and span 0.42 eV (21% of ωB97M-V's).", "of_which_eV": {"spin–orbit": 0.0}}, "the_ion's_relaxation_from_the_neutral's_structure_in_ωB97M-V_eV": -0.41, "the_extra_electron's_orbital_in_the_relaxed_anion_in_ωB97M-V": {"percent_on": {"V 3d": 94, "H 1s": 4}, "rms_radius_Å": 1.0, "without_that_electron_it_is_a": "doublet"}}, "breaking": {"a_threshold_is": "The least energy that an electron has to bring, for two parts at rest in their lowest forms. An ion can appear later than that, since no barrier or rate of breaking is calculated, and attachment happens only at the molecule's resonances, which aren't calculated either. A negative threshold means that the step gives out energy. To break a bond into neutrals or an ion pair, an electron usually has to excite the molecule first, which can take several eV more than the energy given. Only the breaks that are listed were calculated, and another, such as one within a ligand or the loss of H2 or HX, may need less.", "breaks": [{"parts": [{"species": "VMe3", "name": "trimethylvanadium", "spins": {"VMe3": "triplet", "VMe3⁺": "quartet", "VMe3⁻": "quartet"}, "in_ωB97M-V_eV": {"adiabatic ionisation energy, to VMe3⁺ (rearranged)": 6.51, "adiabatic electron affinity": 1.09}, "notes": ["VMe3⁺ has 2 new V–H contacts at a bonding distance (2.03, 2.05 Å) and 1 new C–C contact at a bonding distance (1.53 Å).", "In the search's def2-SVP, the lowest form with the neutral's bonds is a doublet 1.4 eV higher, which may not be a minimum."]}, {"species": "CH3", "name": "methyl radical", "spins": {"CH3": "doublet", "CH3⁺": "singlet", "CH3⁻": "singlet"}, "in_ωB97M-V_eV": {"adiabatic ionisation energy": 9.74, "adiabatic electron affinity": 0.05}}], "thresholds": [{"bond dissociation energy at 0 K": "VMe4 → VMe3 + CH3", "eV": {"ωB97M-V": 2.14, "PBE0-D3(BJ)": 2.17, "r²SCAN-D4": 2.34, "B2GP-PLYP-D3(BJ)": 2.34, "CCSD(T)": 2.42}, "agreement": "They agree on its sign, and span 0.28 eV (13% of ωB97M-V's).", "of_which_eV": {"zero-point": -0.17, "spin–orbit": 0.0}}, {"dissociative ionisation": "e⁻ + VMe4 → VMe3⁺ (rearranged) + CH3 + 2 e⁻", "eV": {"ωB97M-V": 8.65, "PBE0-D3(BJ)": 8.66, "r²SCAN-D4": 9.07, "B2GP-PLYP-D3(BJ)": 8.83, "CCSD(T)": 9.05}, "agreement": "They agree on its sign, and span 0.42 eV (5% of ωB97M-V's).", "of_which_eV": {"zero-point": 0.06, "spin–orbit": 0.0}, "dissociation_energy_of_VMe4⁺_into_these_in_ωB97M-V_eV": 1.46}, {"dissociative ionisation": "e⁻ + VMe4 → VMe3 + CH3⁺ + 2 e⁻", "eV": {"ωB97M-V": 11.88, "PBE0-D3(BJ)": 12.17, "r²SCAN-D4": 12.49, "B2GP-PLYP-D3(BJ)": 12.12, "CCSD(T)": 12.22}, "agreement": "They agree on its sign, and span 0.61 eV (5% of ωB97M-V's).", "of_which_eV": {"zero-point": -0.12, "spin–orbit": 0.0}, "dissociation_energy_of_VMe4⁺_into_these_in_ωB97M-V_eV": 4.69}, {"dissociative attachment": "e⁻ + VMe4 → VMe3⁻ + CH3", "eV": {"ωB97M-V": 1.05, "PBE0-D3(BJ)": 1.13, "r²SCAN-D4": 1.34, "B2GP-PLYP-D3(BJ)": 1.31, "CCSD(T)": 1.29}, "agreement": "They agree on its sign, and span 0.29 eV (28% of ωB97M-V's).", "of_which_eV": {"zero-point": -0.23, "spin–orbit": 0.0}, "dissociation_energy_of_VMe4⁻_into_these_in_ωB97M-V_eV": 2.73}, {"dissociative attachment": "e⁻ + VMe4 → VMe3 + CH3⁻", "eV": {"ωB97M-V": 2.09, "PBE0-D3(BJ)": 2.25, "r²SCAN-D4": 2.47, "B2GP-PLYP-D3(BJ)": 2.39, "CCSD(T)": 2.36}, "agreement": "They agree on its sign, and span 0.38 eV (18% of ωB97M-V's).", "of_which_eV": {"zero-point": -0.2, "spin–orbit": 0.0}, "dissociation_energy_of_VMe4⁻_into_these_in_ωB97M-V_eV": 3.76}, {"ion pair": "e⁻ + VMe4 → VMe3⁺ (rearranged) + CH3⁻ + e⁻", "eV": {"ωB97M-V": 8.6, "PBE0-D3(BJ)": 8.73, "r²SCAN-D4": 9.2, "B2GP-PLYP-D3(BJ)": 8.88, "CCSD(T)": 8.99}, "agreement": "They agree on its sign, and span 0.60 eV (7% of ωB97M-V's).", "of_which_eV": {"zero-point": 0.03, "spin–orbit": 0.0}}]}], "notes": ["In ωB97M-V the lowest dissociative ionisation here is e⁻ + VMe4 → VMe3⁺ (rearranged) + CH3 + 2 e⁻, at 8.65 eV. It's the lowest in the other methods too.", "Of the thresholds given, the lowest whose ion keeps its own bonds is e⁻ + VMe4 → VMe3 + CH3⁺ + 2 e⁻, at 11.88 eV.", "In ωB97M-V the lowest dissociative attachment here is e⁻ + VMe4 → VMe3⁻ + CH3, at 1.05 eV. It's the lowest in the other methods too."]}, "structures": [{"species": "VMe4", "spin": "doublet", "⟨S²⟩_in_ωB97M-V": 0.77, "in_ωB97X-D3(BJ)": {"parts": [{"part": "V", "count": 1, "Hirshfeld_charge_e": 0.46, "Hirshfeld_spin": 1.01}, {"part": "Me", "count": 4, "distances_Å": {"V–C": 2.005}, "Hirshfeld_charge_e": -0.11, "Hirshfeld_spin": 0.0}], "angles_degrees": {"C–V–C": [106, 111]}, "zero_point_energy_eV": 3.759, "atoms_Å": "V 0.000 0.000 0.000; C 0.174 1.348 -1.475; H 0.308 0.882 -2.467; H 1.096 1.906 -1.218; H -0.670 2.056 -1.510; C -0.123 0.887 1.794; H -1.017 1.535 1.710; H -0.283 0.170 2.617; H 0.752 1.520 2.020; C -1.661 -1.043 -0.419; H -1.731 -1.777 0.408; H -1.593 -1.592 -1.373; H -2.571 -0.419 -0.416; C 1.610 -1.192 0.100; H 1.511 -1.983 0.862; H 2.547 -0.633 0.266; H 1.652 -1.666 -0.900"}}, {"species": "VMe4⁺", "spin": "singlet", "spins_relaxed": ["singlet", "triplet"], "starts_relaxed": {"by the learned potential": 22, "by DFT": 3}, "in_ωB97X-D3(BJ)": {"parts": [{"part": "V", "count": 1, "Hirshfeld_charge_e": 0.6}, {"part": "Me", "count": 4, "distances_Å": {"V–C": 1.941}, "Hirshfeld_charge_e": 0.1}], "angles_degrees": {"C–V–C": [109, 110]}, "zero_point_energy_eV": 3.778, "atoms_Å": "V 0.000 0.000 0.000; C 0.209 1.323 -1.405; H -0.186 0.892 -2.341; H 1.284 1.556 -1.504; H -0.362 2.222 -1.116; C -0.180 0.905 1.709; H -1.241 1.179 1.838; H 0.145 0.211 2.503; H 0.458 1.806 1.688; C -1.606 -1.038 -0.337; H -1.960 -1.440 0.629; H -1.351 -1.856 -1.032; H -2.361 -0.366 -0.781; C 1.543 -1.175 0.038; H 1.201 -2.179 0.345; H 2.267 -0.768 0.765; H 1.978 -1.202 -0.976"}}, {"species": "VMe4⁻", "spin": "triplet", "⟨S²⟩_in_ωB97M-V": 2.02, "spins_relaxed": ["singlet", "triplet"], "starts_relaxed": {"by the learned potential": 22, "by DFT": 3}, "in_ωB97X-D3(BJ)": {"parts": [{"part": "V", "count": 1, "Hirshfeld_charge_e": 0.31, "Hirshfeld_spin": 1.91}, {"part": "Me", "count": 4, "distances_Å": {"V–C": 2.114}, "Hirshfeld_charge_e": -0.33, "Hirshfeld_spin": 0.03}], "angles_degrees": {"C–V–C": [109, 110]}, "zero_point_energy_eV": 3.685, "atoms_Å": "V 0.000 0.000 0.000; C 0.216 1.439 -1.533; H 0.329 0.963 -2.529; H 1.109 2.079 -1.372; H -0.664 2.113 -1.589; C -0.219 0.980 1.860; H -1.113 1.638 1.874; H -0.332 0.255 2.693; H 0.660 1.615 2.095; C -1.711 -1.181 -0.379; H -1.860 -1.951 0.407; H -1.634 -1.714 -1.350; H -2.634 -0.566 -0.415; C 1.713 -1.238 0.053; H 1.634 -2.012 0.844; H 2.635 -0.654 0.256; H 1.866 -1.767 -0.910"}}], "notes_on_the_results": {"doubts": ["ωB97M-V is 0.40 eV from CCSD(T) for e⁻ + VMe4 → VMe3⁺ (rearranged) + CH3⁻ + e⁻ (and over 0.35 eV for 1 more threshold), so the main value is unsure.", "CCSD(T) is unsure, since its triples move it by 0.81 eV for e⁻ + VMe4 → VMe3⁺ (rearranged) + CH3 + 2 e⁻ (and over 0.6 eV for 1 more threshold).", "In the reference determinant of B2GP-PLYP-D3(BJ), VMe4 at the anion's structure is a mixture of spins (⟨S²⟩ is 0.90, against 0.75 for a pure doublet), which makes B2GP-PLYP-D3(BJ) less sure."]}, "run_times": ["ωB97X-D3(BJ) relaxations of a neutral species, with its vibrations, and its single points in four functionals and with spin–orbit coupling, and its ions at that structure, its Hartree–Fock orbitals and its dipole in small fields, in PySCF (17 atoms): 686 s on 8 vCPUs (AMD EPYC).", "CCSD(T) in a quadruple-zeta basis, in PySCF, 12 runs (13 to 17 atoms): 289 to 4,647 s each on 16 vCPUs (AMD EPYC, Intel Xeon).", "search over the ions' shapes, conformers and spins, with the learned potential OrbMol-v2, 3 runs (4 to 17 atoms): 24 to 55 s each on 4 vCPUs (AMD EPYC, Intel Xeon).", "ωB97X-D3(BJ) relaxations of a cation, with its vibrations, and its single points in four functionals and with spin–orbit coupling, in PySCF (17 atoms): 427 s on 8 vCPUs (AMD EPYC).", "ωB97X-D3(BJ) relaxations of an anion, with its vibrations, and its single points in four functionals and with spin–orbit coupling, in PySCF (17 atoms): 814 s on 8 vCPUs (Intel Xeon).", "ωB97X-D3(BJ) relaxations of a neutral species, with its vibrations, and its single points in four functionals and with spin–orbit coupling, and its ions at that structure, its Hartree–Fock orbitals and its dipole in small fields, in PySCF, 2 runs (4 to 13 atoms): 35 to 1,313 s each on 4 vCPUs (AMD EPYC).", "ωB97X-D3(BJ) relaxations of a cation, with its vibrations, and its single points in four functionals and with spin–orbit coupling, in PySCF, 2 runs (4 to 13 atoms): 17 to 1,137 s each on 4 vCPUs (AMD EPYC).", "ωB97X-D3(BJ) relaxations of an anion, with its vibrations, and its single points in four functionals and with spin–orbit coupling, in PySCF, 2 runs (4 to 13 atoms): 29 to 1,515 s each on 4 vCPUs (AMD EPYC).", "CCSD(T) in a quadruple-zeta basis, in PySCF, 3 runs (4 atoms): 9 to 14 s each on 4 vCPUs (AMD EPYC)."]}